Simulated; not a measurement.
{"formula": "Nb6VRh", "space_group": "I4/mmm", "property": "orbital make-up of the electronic states", "method": {"name": "r²SCAN, with Löwdin's projections of the states", "program": "our DFT code", "known_error": "In our tests on 61 crystals, our DFT code and VASP agreed within 0.05 eV on a centre and 1 point on a share nine times in ten, but another choice of orbitals often changes a share by 10 to 60% of itself, and typically moves a centre by 0.1 eV, or by 0.3 for an early metal's d and 0.7 for a metal's p."}, "notes": ["Our DFT code projects the states on free atoms' orbitals, made orthogonal by Löwdin's method, and our own script averages over energy, so counts and shares are approximate.", "A shell's centre is the mean energy of the middle 80% of its filled states, over all its element's atoms, and its marks are the means around their 10% and 90% points. Its count includes its share of the bonds, so a formally empty shell has one too.", "Energies are from the Fermi level, and states are counted down to −12 eV, or −17 for Nb 4d and V 3d. A shell may have gaps between its marks, so its centre is a mean and needn't be a level. Weight in a distant band can pull a mark far out, and the centre too.", "Densities of states are of both spins, and are converged to about 5%, except beside narrow peaks and in dips. Those at the Fermi level are averaged over about 0.1 eV, so beside a steep edge they take in its tail.", "The rest of the states lies in shells that aren't named, such as most elements' outer s, or in no orbital, as between the atoms. Most metals' empty p shells aren't projected on, so their neighbours' counts and shares take in part of that weight."], "caution": "The crystal's structure or ground state is in some doubt; see the notes after the results.", "values": {"filled_shells": {"Nb 4d": {"electrons_per_atom": 4.2, "centre_eV": -2.01, "lower_mark_eV": -3.9, "upper_mark_eV": -0.5}, "V 3d": {"electrons_per_atom": 3.9, "centre_eV": -1.28, "lower_mark_eV": -3.2, "upper_mark_eV": -0.3}, "Rh 4d": {"electrons_per_atom": 8.1, "centre_eV": -3.48, "lower_mark_eV": -4.3, "upper_mark_eV": -1.6}}, "states_at_the_fermi_level_per_eV_per_atom": 0.73, "mean_states_per_eV_per_atom_in_ranges_from_the_fermi_level": {"−1.5 to 0 eV": 1.22, "−0.3 to 0 eV": 0.78, "0 to 0.3 eV": 0.78, "0 to 1.5 eV": 0.81}, "shares_at_the_fermi_level_percent": {"Nb 4d": 60, "V 3d": 19, "Rh 4d": 5, "the rest": 16}, "states_at_the_fermi_level_per_eV_per_atom_of_its_element": {"Nb 4d": 0.58, "V 3d": 1.12, "Rh 4d": 0.31}}, "structure": {"cell": {"a": 4.577, "c": 12.889}, "sites": [["Nb", "4e", 0, 0, 0.2456], ["Nb", "8g", 0, 0.5, 0.1225], ["V", "2a", 0, 0, 0], ["Rh", "2b", 0, 0, 0.5]], "relaxed_in": "r²SCAN", "starting_structure": "a calculated one from the Alexandria database"}, "ground_state": {"method": "r²SCAN", "program": "our DFT code", "energy_above_hull_meV_per_atom": 47, "magnetic_order": "antiferromagnetic", "kind_of_order_is_decided_in_this_method": false}, "notes_on_the_results": {"notes": ["Within 1.5 eV of the Fermi level the density of states, per eV and atom and averaged over about 0.1 eV, is highest (1.69) at −0.80 eV. Within 1.5 eV of the Fermi level it is lowest (0.48) at +1.20 eV.", "The remaining notes are on the crystal's structure and ground state.", "The magnetic order is undecided, since the lowest states are too close to rank with confidence. Only some starts reach its moments, and DFT often gives such a metal moments that the real one lacks, so this one's may not be real."]}, "run_times": {"this_property": ["Our DFT code, r²SCAN single point with density of states (16 atoms, 6×6×6 k-mesh, 1,440-point k-mesh for the density of states, spin-polarised): 66 s on 16 vCPUs (AMD EPYC)."]}}